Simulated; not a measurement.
{"formula": "BaAuZn2P", "space_group": "I4mm", "property": "plasma frequency and Fermi velocity", "method": {"name": "r²SCAN", "program": "The DFT code and BoltzTraP2 26.3.1", "known_error": "In our tests on 28 metals, its plasma frequencies missed the measured ones by 13% in the median and were mostly too high, most of all in the magnets Fe and FeSn, at 1.7 and 2.6 times the measured."}, "notes": ["BoltzTraP2 interpolated the bands from 180 irreducible k-points. The sums over the Fermi surface are at 300 K, without spin–orbit coupling. The plasma frequency is Drude's, unscreened. All electrons are taken to have one mean free path λ, which isn't calculated. Correlations that make electrons heavier are left out."], "values": {"plasma_frequency_eV": 4.12, "rms_fermi_velocity_1e5_m_per_s": 7.56, "resistivity_times_mean_free_path_1e-16_ohm_m2": 22.9, "lowest_plasma_frequency_eV": 1.87, "highest_plasma_frequency_eV": 4.87, "resistivity_times_mean_free_path_along_best_axis_1e-16_ohm_m2": 16.5, "resistivity_times_mean_free_path_along_worst_axis_1e-16_ohm_m2": 97.4}, "structure": {"cell": {"a": 4.353, "c": 11.256}, "sites": [["Ba", "2a", 0, 0, 0], ["Au", "2a", 0, 0, 0.3679], ["Zn", "4b", 0, 0.5, 0.2426], ["P", "2a", 0, 0, 0.6052]], "relaxed_in": "r²SCAN", "starting_structure": "a calculated one from the Open Quantum Materials Database"}, "ground_state": {"method": "r²SCAN", "program": "dft", "energy_above_hull_meV_per_atom": 79, "magnetic_order": "none"}, "notes_on_the_results": {"notes": ["The plasma frequency is 4.87 eV in the ab plane and 1.87 along c, with a root mean square of 4.12. On their own k-mesh, these sums have 0.24 states per eV and atom at the Fermi level.", "The resistivity times λ is 16.5 × 10⁻¹⁶ Ω m² in the ab plane and 97.4 along c, with a harmonic mean of 22.9."]}, "run_times": {"this_property": ["r²SCAN single point with band energies, 3 runs (5 atoms, 400 k-points): from 16 s (bands at 87 k-points) to 28 s (bands at 320 k-points) on 4 vCPUs (AMD EPYC), summing to 65 s.", "BoltzTraP2, band interpolation and Boltzmann transport, 2 runs (5 atoms, 3 bands): 8 s (180 irreducible k-points) and 10 s (87 irreducible k-points) on 4 vCPUs (AMD EPYC).", "Together these used 5.5 vCPU-minutes."]}}